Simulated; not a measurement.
{"material": "amorphous SiO₂/largely crystalline HfO₂ with an oxide layer of 75% Ga and 25% Sm", "family": "dipole layers between amorphous silica and largely crystalline hafnia", "design": {"dopant": "Ga", "codopant": "Sm", "share": 25}, "added_cations_1e14_per_cm2": {"Ga": 5.44, "Sm": 1.81}, "method": "Learned potentials made this structure. NEP89 quenched the two films, and PET-MAD relaxed them, and then, with every mass set to 25 u, melted the middle of the stack at 5000 K, held it at 3200 K for 4.5 ps, cooled it to 1400 K in 9 ps and then to 100 K, and relaxed it. r²SCAN in our DFT code at 500 eV (PAW, Γ point, dipole correction) then relaxed it for up to 12 steps, towards 0.12 eV/Å. Atoms tagged 0 stayed where the potentials put them, and those tagged 2 moved as one body. The undoped stacks' and crystalline oxides' values were calculated beforehand in our DFT code, with the same PAW files. A threshold shift is the vacuum step of a blank, which is the same stack with a layer of HfO₂, less this stack's. The learned potential is poor for open 4f shells, so it melted Y in place of Sm, and only the DFT relaxation tells the two apart. There Sm is trivalent, with its 4f electrons held in the core, so their levels are left out of the gap.", "check_against_measurements": "This method missed its check: for six elements, differences between mean shifts were 0.32 V off, where 0.25 was allowed and predicting no change gives 0.44. That supports a large change's direction, and not its size. The other quantities are unchecked. No measured shift was compared for Ga. No measured shift was compared for Sm.", "limits": "There is no silicon channel, gate metal or fixed charge, and the layer was put at the interface by hand. The potentials have no explicit long-range electrostatics. PET-MAD's energies favour large dipoles more than r²SCAN's do, so it probably exaggerates differences between layers. The slab's free faces can set its gap. The melt's height is fixed by an assumed volume for each oxide, which the added thickness mostly repeats.", "note": "This is one small glass. Its step scatters from glass to glass by 0.6 to 1.2 V, depending on the layer, so only the mean of many is a prediction. A state's shares are as our DFT code divides it among the atoms, and another division would give other shares.", "caution": "Some of these results are doubtful; see the notes after them.", "zero_of_the_shifts": "The blank only adds HfO₂ to HfO₂, which should shift nothing, yet its vacuum step lies 0.26 ± 0.05 V from that of the stack with no layer, for an unknown cause. So the zero of these shifts is unsure by about that much, and those from the blank were mostly more negative than the measured ones. This layer's mean shift is negative from the blank and positive from the stack with no layer, so the calculation doesn't show which way it moves a threshold.", "threshold_shift_of_all_cells_V": {"mean": -0.118, "standard_error": 0.086, "cells": 127, "mean_from_the_stack_with_no_layer": 0.145}, "r2SCAN": {"vacuum_step_hafnia_less_silica_eV": 0.402, "slab_gap_eV": 3.459, "highest_filled_state_shares": {"O": 0.96, "Si": 0.0, "Hf": 0.04, "Ga": 0.0, "Sm": 0.0}, "lowest_empty_state_shares": {"O": 0.64, "Si": 0.13, "Hf": 0.06, "Ga": 0.14, "Sm": 0.03}, "threshold_shift_V": -1.37, "largest_force_left_eV_per_angstrom": 0.218, "dopants": {"Ga": {"effective_coordination_number": 4.04, "oxygen_bond_angstrom": 1.858, "share_of_its_oxygens_on_Si": 0.4, "share_of_its_oxygens_on_Hf": 0.6}, "Sm": {"effective_coordination_number": 5.4, "oxygen_bond_angstrom": 2.361, "share_of_its_oxygens_on_Si": 0.33, "share_of_its_oxygens_on_Hf": 0.58}}, "Si_O_Si_bridges": 43, "oxygens_on_one_Si": 10, "O_O_bonds": 0}, "structure_from_the_learned_potentials": {"cell_angstrom": [10.5, 10.5, 29.0], "elements": "O O O Si O O Si O O Si Si Si O O Si Si O Si O Si O Si Si Si O O Si O Si O O O Si Si O O Si O O Si O O Si O O O O O O O O O O Si O Si Si O O Si O O O O O O O O Si O O O O Hf Hf O O O O O O O O Hf Hf O O Hf O O O Hf O O O O Hf Hf O O O O Hf O Hf O O O Hf O Hf Hf O O O O O Hf Hf Hf O O O Hf Hf O O Hf O Hf O O O Hf O Hf O O O O Hf O Hf O O O O O Ga O Sm O Ga O Ga O Ga O Ga Ga Sm O O O", "tags": "01101111001111000100001000001101110101111011110100001100111001111000101021211221222121121211111111222211122221221211122112212211122222112112221111111111111111111111", "positions_angstrom": [[9.99, 1.163, 5.549], [7.315, 0.692, 11.688], [3.044, 1.317, 10.668], [6.334, 0.602, 7.339], [10.168, 8.342, 9.584], [6.103, 4.742, 14.659], [0.181, 3.456, 13.239], [2.171, 9.227, 11.066], [8.33, 4.993, 8.041], [7.31, 4.896, 9.305], [10.218, 1.816, 9.441], [5.086, 8.347, 10.212], [8.797, 7.211, 11.565], [0.175, 3.049, 10.381], [10.016, 8.405, 7.929], [2.273, 7.023, 7.159], [2.165, 5.665, 6.261], [7.237, 6.944, 11.336], [5.89, 4.426, 8.625], [10.462, 2.546, 6.338], [2.137, 4.033, 8.33], [7.879, 7.685, 6.115], [3.663, 5.88, 11.758], [8.198, 4.75, 6.424], [9.816, 9.944, 7.428], [5.176, 10.099, 6.787], [4.969, 8.501, 7.009], [7.59, 0.715, 6.32], [6.514, 1.498, 12.891], [6.873, 6.298, 9.909], [8.616, 7.689, 7.553], [4.671, 4.727, 12.281], [9.958, 4.464, 10.645], [9.991, 8.286, 11.212], [2.608, 6.528, 8.684], [8.341, 4.315, 10.442], [9.007, 10.452, 6.104], [3.038, 6.656, 13.031], [2.619, 5.062, 10.828], [7.21, 0.978, 10.06], [1.48, 0.616, 12.62], [3.49, 7.952, 6.564], [6.081, 4.597, 13.06], [9.656, 9.713, 11.858], [8.62, 1.644, 9.669], [1.825, 1.808, 15.653], [8.546, 9.016, 5.352], [10.263, 4.749, 12.241], [6.987, 0.029, 8.704], [0.841, 7.789, 7.208], [8.214, 6.169, 5.582], [1.482, 3.083, 5.977], [4.66, 9.865, 10.556], [4.572, 0.914, 10.935], [6.249, 7.796, 6.271], [5.566, 3.624, 7.226], [1.913, 5.248, 9.395], [6.46, 8.339, 11.133], [0.638, 0.597, 9.956], [2.477, 4.132, 6.745], [10.492, 2.224, 7.921], [6.875, 0.976, 14.35], [4.874, 1.134, 12.577], [5.73, 1.752, 10.154], [10.139, 4.161, 14.623], [5.664, 2.043, 7.539], [4.088, 3.887, 6.598], [4.992, 8.235, 8.598], [1.806, 0.297, 11.038], [6.736, 4.058, 6.178], [0.304, 5.487, 9.708], [9.41, 3.754, 5.994], [3.513, 0.507, 21.634], [7.862, 0.673, 18.658], [2.101, 5.764, 22.119], [3.603, 1.458, 18.68], [2.199, 9.191, 19.964], [8.721, 2.265, 23.599], [8.723, 9.261, 23.6], [2.539, 5.672, 19.903], [0.986, 0.514, 21.834], [6.237, 4.015, 21.834], [0.664, 9.265, 23.646], [3.014, 7.158, 15.496], [10.017, 0.513, 23.226], [4.414, 10.371, 15.783], [1.274, 5.965, 15.114], [2.102, 9.264, 22.12], [9.062, 10.241, 17.211], [8.722, 5.765, 23.601], [10.437, 3.015, 16.784], [0.166, 3.401, 18.783], [7.376, 2.195, 19.97], [7.576, 7.537, 17.562], [4.623, 2.492, 15.976], [4.994, 7.678, 19.022], [3.105, 7.512, 19.289], [7.109, 3.947, 19.003], [8.765, 7.508, 21.642], [3.472, 9.262, 23.592], [8.765, 0.509, 21.643], [0.663, 2.265, 23.647], [0.221, 0.959, 16.662], [3.438, 5.011, 15.835], [10.162, 6.382, 14.029], [6.238, 0.516, 21.834], [3.512, 4.011, 21.636], [0.984, 4.014, 21.831], [4.765, 7.514, 23.221], [10.136, 8.083, 14.898], [7.353, 9.265, 22.127], [2.1, 2.265, 22.119], [7.43, 9.487, 19.852], [5.911, 2.264, 23.648], [5.086, 3.864, 18.744], [9.93, 0.266, 14.87], [10.345, 1.401, 18.793], [4.764, 0.513, 23.22], [10.017, 4.013, 23.225], [1.697, 3.92, 15.661], [1.786, 2.51, 20.044], [0.986, 7.513, 21.833], [6.238, 7.515, 21.836], [3.298, 3.819, 19.444], [4.765, 4.013, 23.22], [5.912, 5.763, 23.648], [7.168, 5.737, 19.99], [6.822, 6.818, 15.907], [8.457, 6.017, 15.042], [7.352, 2.265, 22.126], [3.47, 2.262, 23.59], [3.472, 5.765, 23.591], [0.665, 5.763, 23.646], [10.017, 7.513, 23.225], [6.603, 4.993, 17.05], [6.89, 7.62, 19.362], [3.514, 7.51, 21.635], [6.278, 0.258, 17.462], [1.589, 10.38, 17.51], [8.762, 4.012, 21.643], [7.352, 5.765, 22.128], [5.911, 9.266, 23.647], [1.918, 0.543, 19.301], [4.963, 7.266, 15.523], [0.53, 7.495, 12.259], [2.625, 7.484, 17.381], [2.595, 8.938, 14.287], [7.696, 2.467, 17.506], [2.181, 8.275, 12.636], [1.753, 3.388, 13.602], [3.085, 0.738, 14.309], [6.903, 5.908, 12.533], [6.232, 10.253, 15.6], [9.752, 2.218, 12.857], [5.072, 4.221, 16.183], [9.088, 4.51, 18.437], [9.03, 9.258, 15.632], [1.923, 3.973, 17.9], [10.146, 0.462, 13.065], [4.605, 1.146, 17.212], [8.484, 3.968, 16.151], [7.291, 8.815, 15.211], [6.69, 3.114, 12.725], [4.269, 7.103, 10.859]]}, "structure_after_r2SCAN": {"cell_angstrom": [10.5, 10.5, 29.0], "elements": "O O O Si O O Si O O Si Si Si O O Si Si O Si O Si O Si Si Si O O Si O Si O O O Si Si O O Si O O Si O O Si O O O O O O O O O O Si O Si Si O O Si O O O O O O O O Si O O O O Hf Hf O O O O O O O O Hf Hf O O Hf O O O Hf O O O O Hf Hf O O O O Hf O Hf O O O Hf O Hf Hf O O O O O Hf Hf Hf O O O Hf Hf O O Hf O Hf O O O Hf O Hf O O O O Hf O Hf O O O O O Ga O Sm O Ga O Ga O Ga O Ga Ga Sm O O O", "tags": "01101111001111000100001000001101110101111011110100001100111001111000101021211221222121121211111111222211122221221211122112212211122222112112221111111111111111111111", "positions_angstrom": [[9.99, 1.163, 5.549], [7.309, 0.734, 11.697], [3.039, 1.372, 10.63], [6.334, 0.602, 7.339], [10.13, 8.335, 9.568], [5.843, 4.648, 14.525], [0.14, 3.541, 13.111], [2.2, 9.29, 11.02], [8.33, 4.993, 8.041], [7.31, 4.896, 9.305], [10.211, 1.819, 9.432], [5.039, 8.384, 10.205], [8.739, 7.263, 11.621], [0.177, 3.071, 10.335], [10.016, 8.405, 7.929], [2.273, 7.023, 7.159], [2.165, 5.665, 6.261], [7.191, 6.982, 11.306], [5.89, 4.426, 8.625], [10.462, 2.546, 6.338], [2.137, 4.033, 8.33], [7.879, 7.685, 6.115], [3.566, 5.923, 11.709], [8.198, 4.75, 6.424], [9.816, 9.944, 7.428], [5.176, 10.099, 6.787], [4.969, 8.501, 7.009], [7.59, 0.715, 6.32], [6.492, 1.599, 12.845], [6.934, 6.337, 9.857], [8.616, 7.689, 7.553], [4.555, 4.707, 12.113], [9.932, 4.479, 10.552], [9.935, 8.333, 11.192], [2.608, 6.528, 8.684], [8.316, 4.284, 10.421], [9.007, 10.452, 6.104], [2.991, 6.715, 12.982], [2.472, 5.126, 10.821], [7.208, 0.985, 10.061], [1.4, 0.694, 12.54], [3.49, 7.952, 6.564], [5.927, 4.625, 12.942], [9.592, 9.782, 11.761], [8.616, 1.645, 9.653], [1.539, 2.042, 15.574], [8.546, 9.016, 5.352], [10.241, 4.839, 12.107], [6.987, 0.029, 8.704], [0.841, 7.789, 7.208], [8.214, 6.169, 5.582], [1.482, 3.083, 5.977], [4.66, 9.922, 10.509], [4.564, 0.968, 10.899], [6.249, 7.796, 6.271], [5.566, 3.624, 7.226], [1.853, 5.264, 9.359], [6.424, 8.375, 11.095], [0.648, 0.603, 9.891], [2.477, 4.132, 6.745], [10.492, 2.224, 7.921], [6.836, 1.269, 14.376], [4.878, 1.219, 12.525], [5.745, 1.781, 10.122], [10.013, 4.248, 14.448], [5.664, 2.043, 7.539], [4.088, 3.887, 6.598], [4.992, 8.235, 8.598], [1.802, 0.346, 10.997], [6.736, 4.058, 6.178], [0.23, 5.487, 9.557], [9.41, 3.754, 5.994], [3.072, 0.749, 21.395], [7.774, 0.916, 18.686], [1.659, 6.006, 21.88], [3.478, 1.688, 18.598], [1.848, 9.395, 19.75], [8.28, 2.507, 23.359], [8.282, 9.503, 23.36], [2.23, 5.908, 19.672], [0.544, 0.756, 21.594], [5.795, 4.257, 21.595], [0.222, 9.507, 23.406], [2.879, 7.244, 15.384], [9.576, 0.755, 22.987], [4.327, 10.485, 15.768], [1.073, 6.133, 14.992], [1.66, 9.505, 21.88], [8.855, 10.382, 17.089], [8.281, 6.007, 23.362], [10.118, 3.239, 16.649], [-0.14, 3.611, 18.611], [6.928, 2.445, 19.742], [7.387, 7.691, 17.408], [4.45, 2.596, 15.86], [4.706, 8.022, 18.831], [2.823, 7.748, 19.112], [6.953, 4.211, 18.737], [8.323, 7.75, 21.402], [3.03, 9.503, 23.353], [8.324, 0.751, 21.404], [0.221, 2.506, 23.408], [-0.061, 1.177, 16.588], [3.219, 5.12, 15.714], [9.972, 6.473, 13.889], [5.796, 0.758, 21.594], [3.07, 4.253, 21.396], [0.542, 4.256, 21.592], [4.323, 7.756, 22.981], [9.852, 8.187, 14.708], [6.912, 9.507, 21.887], [1.658, 2.507, 21.879], [7.142, 9.708, 19.689], [5.469, 2.506, 23.408], [4.74, 4.198, 18.28], [9.767, 0.405, 14.763], [9.951, 1.598, 18.691], [4.323, 0.755, 22.98], [9.576, 4.255, 22.986], [1.424, 4.113, 15.601], [1.496, 2.75, 19.802], [0.545, 7.755, 21.594], [5.796, 7.757, 21.596], [3.029, 4.084, 19.23], [4.323, 4.255, 22.981], [5.47, 6.005, 23.409], [6.7, 5.962, 19.764], [6.73, 6.934, 15.748], [8.233, 6.011, 14.766], [6.91, 2.507, 21.886], [3.028, 2.504, 23.35], [3.03, 6.007, 23.351], [0.223, 6.004, 23.406], [9.575, 7.755, 22.986], [6.54, 5.083, 16.801], [6.6, 7.861, 19.164], [3.072, 7.751, 21.395], [6.196, 0.494, 17.408], [1.392, 10.693, 17.399], [8.32, 4.254, 21.404], [6.911, 6.006, 21.888], [5.47, 9.508, 23.408], [1.799, 0.784, 19.182], [4.845, 7.27, 15.459], [0.509, 7.565, 12.174], [2.386, 7.672, 17.204], [2.502, 9.03, 14.231], [7.622, 2.669, 17.369], [2.141, 8.355, 12.599], [1.695, 3.486, 13.483], [2.99, 1.017, 14.328], [6.738, 5.956, 12.454], [6.148, 10.422, 15.611], [9.678, 2.31, 12.744], [4.802, 4.358, 16.246], [8.881, 4.793, 18.638], [8.862, 9.396, 15.532], [1.651, 4.21, 17.728], [10.072, 0.542, 12.974], [4.523, 1.313, 17.175], [7.944, 3.697, 15.467], [7.116, 8.984, 15.048], [6.694, 3.208, 12.599], [4.227, 7.127, 10.818]]}, "notes_on_the_results": {"known_limit": "Where our DFT code holds a lanthanide's 4f shell in the core, it uses pslibrary's PAW files with an added f projector. That projector was set by agreement with VASP, so a repeat in VASP isn't wholly independent. "}, "run_times": ["melt and quench of 2 cells with the learned potential PET-MAD, 64 runs (164 atoms): 2,119 to 5,181 s each on 4 vCPUs (AMD EPYC, Intel Xeon).", "r²SCAN relaxation in our DFT code, 128 runs (164 atoms): 123 to 855 s each on 16 vCPUs (AMD EPYC, Intel Xeon).", "HSE06 single point in our DFT code, 4 runs (164 atoms): 440 to 937 s each on 16 vCPUs (AMD EPYC, Intel Xeon)."]}